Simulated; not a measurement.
{"series": "added HF (1/8 for each (1×1) cell), on H-ended (100) faces of the class: group IV", "what_changes": "the material, and with it the slab's cell and thickness", "about": "These values are gathered from the members' own records, and the series may have further members that aren't given here. A pair of members is compared in the methods that have both. The methods disagree on it if two put it in opposite orders, each by more than any stated margin, and it's otherwise too close to tell if one is within that margin. Signs are counted likewise. A percentage is null where the mean size is within the margin. Agreement between methods doesn't show that they're right.", "quantities": [{"quantity": "the mean energy of HF(g) → HF(surface, split or whole), in eV", "methods_and_checks": ["r²SCAN+rVV10, on the lowest structures that a search on learned potentials and DFT's relaxations found. A mean or a change counts from the starting surface. RPBE, rev-vdW-DF2 and HSE06 are single points on the r²SCAN+rVV10 structures and lattice, and of those only rev-vdW-DF2 has dispersion. The cell keeps the untreated lattice, so a modified layer can be strained. Energies have no zero-point, thermal or spin–orbit terms, and none is a barrier. Against measurements, r²SCAN+rVV10 overbound atoms on metals by a mean 12% of their bonds (28% for halogens), where RPBE erred by 5%, and its shifts of levels were off by 38%. Both missed our marks. No binding energy was checked on a semiconductor."], "members": [{"member": "Ge(100)-(2×1), with one H on each dimer atom, at 0.8 per nm²", "note": "Back bonds broken in the cell: 1. Added atoms that lie beneath a neighbour: 0. Still whole: 0 of the 1 HF.", "r²SCAN+rVV10": -0.39, "RPBE": -0.02, "rev-vdW-DF2": -0.3, "HSE06": -0.11}, {"member": "Si(100)-(2×1), with one H on each dimer atom, at 0.8 per nm²", "note": "Back bonds broken in the cell: 1. Added atoms that lie beneath a neighbour: 0. Still whole: 0 of the 1 HF.", "r²SCAN+rVV10": -1.25, "RPBE": -0.74, "rev-vdW-DF2": -1.15, "HSE06": -0.95}, {"member": "Si₀.₅Ge₀.₅(100)-(2×1), with one H on each dimer atom, at 0.8 per nm²", "note": "Back bonds broken in the cell: 1. Added atoms that lie beneath a neighbour: 0. Still whole: 0 of the 1 HF.", "r²SCAN+rVV10": -1.21, "RPBE": -0.68, "rev-vdW-DF2": -1.08, "HSE06": -0.9}, {"member": "diamond(100)-(2×1), with one H on each dimer atom, at 2.0 per nm²", "note": "Back bonds broken in the cell: 1. Added atoms that lie beneath a neighbour, other than H on N, O or a halogen: 0. Still whole: 1 of the 2 HF. A whole HF that only dispersion holds didn't count, and would probably be lower.", "r²SCAN+rVV10": 0.29, "RPBE": 0.77, "rev-vdW-DF2": 0.39, "HSE06": 0.51}], "agreement": {"margin": 0.03, "all methods": {"on_each_member's_sign": {"agree": 3, "disagree": 0, "too_close_to_tell": 1}, "on_each_pair's_order": {"agree": 6, "disagree": 0}}, "RPBE against r²SCAN+rVV10": {"on_each_member's_sign": {"agree": 3, "disagree": 0, "too_close_to_tell": 1}, "on_each_pair's_order": {"agree": 6, "disagree": 0}, "mean_difference": 0.472, "mean_absolute_difference_as_percent_of_the_mean_size": 60.2, "mean_absolute_difference_in_changes_between_members_as_percent_of_their_mean_size": 9.4}, "rev-vdW-DF2 against r²SCAN+rVV10": {"on_each_member's_sign": {"agree": 4, "disagree": 0}, "on_each_pair's_order": {"agree": 6, "disagree": 0}, "mean_difference": 0.105, "mean_absolute_difference_as_percent_of_the_mean_size": 13.4, "mean_absolute_difference_in_changes_between_members_as_percent_of_their_mean_size": 2.2}, "HSE06 against r²SCAN+rVV10": {"on_each_member's_sign": {"agree": 4, "disagree": 0}, "on_each_pair's_order": {"agree": 6, "disagree": 0}, "mean_difference": 0.278, "mean_absolute_difference_as_percent_of_the_mean_size": 35.4, "mean_absolute_difference_in_changes_between_members_as_percent_of_their_mean_size": 5.3}}}, {"quantity": "the rise of the vacuum level over the slab's inside, in eV", "methods_and_checks": ["r²SCAN+rVV10, on the lowest structures that a search on learned potentials and DFT's relaxations found. A mean or a change counts from the starting surface. RPBE, rev-vdW-DF2 and HSE06 are single points on the r²SCAN+rVV10 structures and lattice, and of those only rev-vdW-DF2 has dispersion. The cell keeps the untreated lattice, so a modified layer can be strained. Energies have no zero-point, thermal or spin–orbit terms, and none is a barrier. Against measurements, r²SCAN+rVV10 overbound atoms on metals by a mean 12% of their bonds (28% for halogens), where RPBE erred by 5%, and its shifts of levels were off by 38%. Both missed our marks. No binding energy was checked on a semiconductor. A rebuilt layer's shift of levels depends on the structure that its search ended in, which all the methods share. In 76 such layers a second search moved it by a mean 22% (0.24 eV) in r²SCAN+rVV10, and by up to 2 eV, with a change of sign. It moved 78 plain overlayers' shifts by a mean 4%, and seven of those by 0.05 to 0.5 eV."], "members": [{"member": "Ge(100)-(2×1), with one H on each dimer atom, at 0.8 per nm²", "r²SCAN+rVV10": 0.29, "RPBE": 0.27, "rev-vdW-DF2": 0.27, "HSE06": 0.31}, {"member": "Si(100)-(2×1), with one H on each dimer atom, at 0.8 per nm²", "r²SCAN+rVV10": 0.16, "RPBE": 0.14, "rev-vdW-DF2": 0.15, "HSE06": 0.17}, {"member": "Si₀.₅Ge₀.₅(100)-(2×1), with one H on each dimer atom, at 0.8 per nm²", "r²SCAN+rVV10": 0.07, "RPBE": 0.06, "rev-vdW-DF2": 0.07, "HSE06": 0.08}, {"member": "diamond(100)-(2×1), with one H on each dimer atom, at 2.0 per nm²", "RPBE": 0.73, "rev-vdW-DF2": 0.73, "HSE06": 0.77}]}]}